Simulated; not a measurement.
{"material": "amorphous Mg₀.₇Y₀.₃O₁.₁₅ on 4H-SiC", "family": "amorphous insulators on GaN and silicon carbide", "design": {"channel": "4H-SiC", "host": "Mg", "guest": "Y", "share": 0.3, "nitrogen": 0}, "what": "one cell of amorphous Mg₀.₇Y₀.₃O₁.₁₅", "formula": "Mg38Y16O62", "method": "Quenched from the melt with the learned potential PET-MAD, which also gave the vibrations, and relaxed with its cell in r²SCAN (our DFT code). The gap with vibrations is from one snapshot, so its difference from the gap at rest is noisy. A gap is at Γ. It passes over one filled level for every 20 anions, and up to as many empty ones that are spread over fewer than ten atoms. The optical permittivity is from r²SCAN in VASP.", "check_against_measurements": {"summary": "Barriers for holes were compared with 18 photoemission values from three groups, mostly of simple oxides on GaN. A change of insulator within one group's values was 0.63 eV off, against 1.03 eV for predicting no change, but among the metal oxides alone it was hardly better than predicting no change. Barriers for electrons failed the same check (1.6 eV off, no better than no change), and oxynitrides, the interface's own dipole and the other properties are unchecked.", "properties": {"barrier for holes": {"bar": "missed, with an error in a change of 0.63 eV, where 0.5 was allowed and predicting no change gives 1.03", "least_change_taken_as_resolved": "0.65 eV"}}, "failed": {"barrier for electrons": "an error in a change of 1.63 eV, against a bar of 0.50 and 1.60 for predicting no change"}}, "known_limit": "Against 12 measured cases on GaN and SiC, ten of this method's conduction edges were within about 0.8 eV, as often high as low. MgO's was about 3 eV too low, and that of an oxide of Al and Ti 1.5 eV too high. So a change in the barrier for electrons between insulators was no better than predicting none.", "caveats": ["By our own rule, a cell is partly crystallised if its cations' strongest Bragg peak is over half a perfect crystal's. Glassy ones have 0.15 to 0.4 of it, and some lie between.", "The hybrid's gaps of these glasses can miss those of real films by about 2 eV either way. Silica's is 9.9 eV against a measured 8.9 (Afanas'ev and Stesmans, 2000), and MgO's barriers on GaN are 2.3 eV for holes and 0.1 for electrons, against a measured 1.2 and 2.8 (Supardan and colleagues, 2019)."], "quench_ps": 13.8, "partly_crystallised": false, "density_g_cm3": 3.719, "optical_permittivity_zz": 3.209, "gap_ev": {"r2scan": 3.642, "hse06": 4.622, "dielectric_dependent_pbe0": 5.913, "dielectric_dependent_pbe0_with_vibrations": 5.713}, "cations": {"Mg": {"anions_around": 4.447, "median_bond_angstrom": 2.004}, "Y": {"anions_around": 6.062, "median_bond_angstrom": 2.286}}, "largest_force_left_ev_angstrom": 0.022, "structure_from_learned_potential": {"lattice_angstrom": [[11.478, 0.0, 0.0], [0.0, 11.478, 0.0], [0.0, 0.0, 11.478]], "sites_fractional": [["O", 0.3474, 0.1051, 0.5276], ["O", 0.8057, 0.31, 0.4644], ["Y", 0.454, 0.2318, 0.4119], ["Y", 0.8522, 0.0035, 0.1482], ["Mg", 0.07, 0.5681, 0.6693], ["O", 0.146, 0.093, 0.8793], ["O", 0.092, 0.3429, 0.8419], ["Mg", 0.058, 0.1616, 0.2152], ["Mg", 0.0975, 0.8535, 0.6008], ["Mg", 0.5631, 0.3687, 0.7468], ["O", 0.9311, 0.9223, 0.7532], ["Mg", 0.4967, 0.771, 0.2386], ["Mg", 0.3212, 0.1597, 0.8982], ["O", 0.5043, 0.6979, 0.9387], ["Mg", 0.391, 0.9471, 0.615], ["O", 0.102, 0.259, 0.5347], ["Mg", 0.0494, 0.2147, 0.967], ["Mg", 0.9005, 0.3331, 0.1306], ["Mg", 0.9431, 0.9472, 0.4298], ["Mg", 0.9531, 0.675, 0.0787], ["O", 0.8228, 0.9663, 0.9661], ["O", 0.2465, 0.5931, 0.9256], ["O", 0.0666, 0.0166, 0.5446], ["O", 0.9726, 0.4788, 0.5567], ["Mg", 0.7847, 0.1701, 0.3755], ["Mg", 0.6658, 0.3787, 0.5294], ["O", 0.8658, 0.6445, 0.2509], ["O", 0.7474, 0.5585, 0.4978], ["O", 0.3269, 0.37, 0.4339], ["O", 0.0272, 0.4292, 0.3024], ["O", 0.5695, 0.4114, 0.3904], ["Mg", 0.5744, 0.0676, 0.844], ["O", 0.1429, 0.7216, 0.703], ["Y", 0.1478, 0.4261, 0.4487], ["Y", 0.0445, 0.7282, 0.327], ["O", 0.6768, 0.7897, 0.4255], ["Mg", 0.1847, 0.1207, 0.4622], ["Mg", 0.9959, 0.9542, 0.9189], ["O", 0.9321, 0.2029, 0.7013], ["O", 0.9641, 0.7897, 0.5008], ["O", 0.3046, 0.2609, 0.7465], ["O", 0.4145, 0.042, 0.7802], ["O", 0.4093, 0.703, 0.394], ["O", 0.1024, 0.6541, 0.1599], ["Y", 0.8581, 0.4749, 0.3617], ["Mg", 0.5032, 0.3465, 0.968], ["Y", 0.2862, 0.281, 0.164], ["O", 0.7615, 0.3988, 0.2107], ["O", 0.4529, 0.9275, 0.2976], ["O", 0.3377, 0.3193, 0.9802], ["O", 0.7476, 0.7074, 0.68], ["Y", 0.3998, 0.5707, 0.0409], ["Mg", 0.0986, 0.4809, 0.1533], ["Mg", 0.1955, 0.0073, 0.0328], ["Y", 0.1269, 0.1998, 0.7143], ["O", 0.6418, 0.8805, 0.8247], ["Y", 0.8667, 0.7349, 0.832], ["O", 0.0339, 0.0482, 0.0752], ["Y", 0.7237, 0.5607, 0.1073], ["O", 0.0151, 0.7807, 0.9476], ["O", 0.0882, 0.2977, 0.1108], ["Mg", 0.163, 0.7325, 0.8754], ["Mg", 0.9227, 0.0477, 0.6333], ["O", 0.4784, 0.238, 0.2158], ["Mg", 0.8043, 0.7307, 0.5205], ["O", 0.5576, 0.9516, 0.5731], ["O", 0.9358, 0.5022, 0.0582], ["O", 0.8866, 0.2848, 0.9613], ["O", 0.3634, 0.7063, 0.1619], ["O", 0.619, 0.1169, 0.3977], ["O", 0.3302, 0.0984, 0.0659], ["O", 0.465, 0.4668, 0.8402], ["Y", 0.7824, 0.2522, 0.8101], ["O", 0.4353, 0.7786, 0.7091], ["Mg", 0.5899, 0.9387, 0.4044], ["Mg", 0.6705, 0.0781, 0.5657], ["Mg", 0.6739, 0.859, 0.0017], ["Mg", 0.5921, 0.3702, 0.2277], ["O", 0.7239, 0.3981, 0.6998], ["O", 0.7096, 0.0966, 0.7296], ["Mg", 0.966, 0.4406, 0.9052], ["Mg", 0.9397, 0.3076, 0.5647], ["O", 0.2491, 0.8559, 0.972], ["Mg", 0.4916, 0.6234, 0.7772], ["O", 0.8858, 0.1702, 0.2361], ["Mg", 0.2982, 0.6073, 0.2923], ["O", 0.4796, 0.5636, 0.6043], ["O", 0.2774, 0.4725, 0.186], ["O", 0.6197, 0.6546, 0.2351], ["Mg", 0.3105, 0.8623, 0.3707], ["Y", 0.5736, 0.6064, 0.4274], ["O", 0.2655, 0.8608, 0.5358], ["Mg", 0.6077, 0.8195, 0.6701], ["O", 0.1771, 0.8529, 0.271], ["O", 0.2024, 0.1663, 0.3], ["Y", 0.2635, 0.4291, 0.8341], ["O", 0.5591, 0.4551, 0.0815], ["O", 0.9086, 0.8816, 0.2774], ["Y", 0.4933, 0.0503, 0.1591], ["O", 0.5168, 0.2931, 0.6002], ["Mg", 0.7554, 0.7784, 0.2697], ["Y", 0.4265, 0.8619, 0.8897], ["Y", 0.3076, 0.6787, 0.5757], ["O", 0.8243, 0.0472, 0.4954], ["Mg", 0.819, 0.5338, 0.6546], ["Mg", 0.2144, 0.7749, 0.1226], ["Mg", 0.3844, 0.4217, 0.5825], ["O", 0.7841, 0.7122, 0.0041], ["O", 0.6746, 0.9081, 0.1776], ["O", 0.9346, 0.5616, 0.7854], ["Mg", 0.4147, 0.1711, 0.6661], ["O", 0.5388, 0.9822, 0.9928], ["O", 0.5885, 0.2434, 0.8677], ["O", 0.2335, 0.4954, 0.6432], ["O", 0.1832, 0.6199, 0.4227], ["Mg", 0.7796, 0.9691, 0.8064]]}, "structure_after_r2scan": {"lattice_angstrom": [[11.294, -0.046, 0.102], [-0.046, 11.381, 0.462], [0.102, 0.462, 11.615]], "sites_fractional": [["O", 0.3488, 0.0898, 0.5282], ["O", 0.7983, 0.3097, 0.4556], ["Y", 0.4539, 0.2225, 0.4102], ["Y", 0.8641, 0.0232, 0.1336], ["Mg", 0.0612, 0.5434, 0.6938], ["O", 0.1362, 0.1197, 0.8677], ["O", 0.1058, 0.4131, 0.8276], ["Mg", 0.0447, 0.2359, 0.2741], ["Mg", 0.0778, 0.841, 0.6037], ["Mg", 0.5758, 0.3172, 0.7441], ["O", 0.9632, 0.9208, 0.7362], ["Mg", 0.481, 0.7786, 0.2208], ["Mg", 0.2886, 0.0466, 0.9179], ["O", 0.5546, 0.693, 0.9895], ["Mg", 0.395, 0.929, 0.6228], ["O", 0.0788, 0.2307, 0.5445], ["Mg", 0.0539, 0.1949, 0.998], ["Mg", 0.8929, 0.3452, 0.1279], ["Mg", 0.9159, 0.9405, 0.4402], ["Mg", 0.9562, 0.6794, 0.0842], ["O", 0.8534, 0.0452, 0.9365], ["O", 0.2987, 0.6308, 0.9045], ["O", 0.0683, 0.9887, 0.5024], ["O", 0.9672, 0.4616, 0.5789], ["Mg", 0.7859, 0.1697, 0.3768], ["Mg", 0.6579, 0.3757, 0.5225], ["O", 0.8715, 0.6585, 0.257], ["O", 0.7344, 0.5462, 0.4949], ["O", 0.3068, 0.3396, 0.4477], ["O", 0.023, 0.4031, 0.3096], ["O", 0.5595, 0.4077, 0.3809], ["Mg", 0.5618, 0.0563, 0.8466], ["O", 0.1368, 0.7015, 0.6987], ["Y", 0.1358, 0.4223, 0.4643], ["Y", 0.032, 0.7494, 0.3277], ["O", 0.6685, 0.7894, 0.4135], ["Mg", 0.1872, 0.1138, 0.4683], ["Mg", 0.0373, 0.964, 0.912], ["O", 0.9297, 0.1888, 0.7219], ["O", 0.9417, 0.7745, 0.5047], ["O", 0.3189, 0.2887, 0.7296], ["O", 0.404, 0.0217, 0.778], ["O", 0.392, 0.7028, 0.3691], ["O", 0.1082, 0.6647, 0.1712], ["Y", 0.8504, 0.4786, 0.3545], ["Mg", 0.5136, 0.3545, 0.9603], ["Y", 0.2916, 0.2845, 0.1547], ["O", 0.7596, 0.4158, 0.2071], ["O", 0.4575, 0.9348, 0.2884], ["O", 0.3458, 0.3774, 0.9906], ["O", 0.7115, 0.6776, 0.6797], ["Y", 0.4009, 0.562, 0.0579], ["Mg", 0.0987, 0.4837, 0.1612], ["Mg", 0.183, 0.0307, 0.1866], ["Y", 0.1227, 0.2578, 0.7306], ["O", 0.7048, 0.8681, 0.8254], ["Y", 0.8667, 0.7461, 0.8306], ["O", 0.0512, 0.0298, 0.0785], ["Y", 0.7014, 0.583, 0.0942], ["O", 0.0234, 0.778, 0.9445], ["O", 0.0971, 0.3027, 0.1167], ["Mg", 0.1652, 0.7378, 0.8575], ["Mg", 0.9748, 0.074, 0.6087], ["O", 0.4787, 0.2317, 0.2126], ["Mg", 0.7794, 0.7144, 0.5188], ["O", 0.5644, 0.9447, 0.5772], ["O", 0.9502, 0.5098, 0.0661], ["O", 0.9047, 0.2954, 0.9706], ["O", 0.3522, 0.7284, 0.1289], ["O", 0.6219, 0.1147, 0.398], ["O", 0.3181, 0.0957, 0.0803], ["O", 0.5045, 0.4554, 0.8098], ["Y", 0.7913, 0.2231, 0.8486], ["O", 0.4591, 0.7601, 0.7229], ["Mg", 0.5845, 0.9403, 0.4097], ["Mg", 0.6646, 0.0859, 0.5722], ["Mg", 0.6657, 0.8459, 0.9977], ["Mg", 0.5951, 0.3633, 0.2252], ["O", 0.7377, 0.3639, 0.692], ["O", 0.6876, 0.1039, 0.7345], ["Mg", 0.9682, 0.4538, 0.9158], ["Mg", 0.8925, 0.3039, 0.5917], ["O", 0.2384, 0.8774, 0.9346], ["Mg", 0.5434, 0.6026, 0.7163], ["O", 0.8838, 0.1826, 0.2325], ["Mg", 0.2647, 0.6328, 0.2698], ["O", 0.4622, 0.5525, 0.5776], ["O", 0.2757, 0.479, 0.1961], ["O", 0.6127, 0.6673, 0.2291], ["Mg", 0.313, 0.8684, 0.3705], ["Y", 0.5593, 0.6028, 0.4101], ["O", 0.2731, 0.8496, 0.5353], ["Mg", 0.6202, 0.8267, 0.6903], ["O", 0.1873, 0.8692, 0.2556], ["O", 0.193, 0.1525, 0.2985], ["Y", 0.2979, 0.4575, 0.8233], ["O", 0.5612, 0.4503, 0.0791], ["O", 0.9002, 0.8992, 0.2819], ["Y", 0.5041, 0.0525, 0.1392], ["O", 0.522, 0.2696, 0.5937], ["Mg", 0.7515, 0.7919, 0.2608], ["Y", 0.421, 0.8052, 0.9017], ["Y", 0.2922, 0.6623, 0.5574], ["O", 0.8296, 0.0598, 0.5143], ["Mg", 0.8098, 0.5214, 0.6639], ["Mg", 0.1987, 0.8017, 0.0954], ["Mg", 0.3769, 0.3967, 0.5846], ["O", 0.8015, 0.7318, 0.0143], ["O", 0.6846, 0.9285, 0.1514], ["O", 0.9105, 0.5654, 0.793], ["Mg", 0.3938, 0.1583, 0.6671], ["O", 0.5172, 0.9522, 0.983], ["O", 0.5902, 0.2219, 0.9006], ["O", 0.2226, 0.4842, 0.6279], ["O", 0.1629, 0.6195, 0.4152], ["Mg", 0.8147, 0.9965, 0.7826]]}, "run_times": ["r²SCAN and HSE06 on the channel's crystal in our DFT code (8 atoms): 8 s on 16 vCPUs (Intel Xeon).", "melt, quench and vibrations of the glass with PET-MAD, 6 runs (116 atoms): 1,567 to 2,259 s each on 4 vCPUs (AMD EPYC).", "r²SCAN relaxation of the glass in our DFT code, 6 runs (116 atoms): 139 to 597 s each on 16 vCPUs (AMD EPYC, Intel Xeon).", "levels of the glass in our DFT code, once with HSE06 and twice with dielectric-dependent PBE0, 6 runs (116 atoms): 293 to 658 s each on 16 vCPUs (AMD EPYC, Intel Xeon).", "melt and quench of the insulator on the channel with PET-MAD, 10 runs (294 atoms): 910 to 2,011 s each on 16 vCPUs (AMD EPYC, Intel Xeon).", "r²SCAN relaxation of the stack in our DFT code, 10 runs (390 atoms): 191 to 438 s each on 16 vCPUs (AMD EPYC, Intel Xeon)."]}